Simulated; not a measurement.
{"formula": "LaYCo2Si4", "space_group": "Amm2", "property": "orbital make-up of the electronic states", "method": {"name": "r²SCAN, with Löwdin's projections of the states", "program": "our DFT code", "known_error": "In our tests on 61 crystals, our DFT code and VASP agreed within 0.05 eV on a centre and 1 point on a share nine times in ten, but another choice of orbitals often changes a share by 10 to 60% of itself, and typically moves a centre by 0.1 eV, or by 0.3 for an early metal's d and 0.7 for a metal's p."}, "notes": ["Our DFT code projects the states on free atoms' orbitals, made orthogonal by Löwdin's method, and our own script averages over energy, so counts and shares are approximate.", "A shell's centre is the mean energy of the middle 80% of its filled states, over all its element's atoms, and its marks are the means around their 10% and 90% points. Its count includes its share of the bonds, so a formally empty shell has one too.", "Energies are from the Fermi level, and states are counted down to −12 eV, or −17 for La 5d, Y 4d and Si 3p. A shell may have gaps between its marks, so its centre is a mean and needn't be a level. Weight in a distant band can pull a mark far out, and the centre too.", "Densities of states are of both spins, and are converged to about 5%, except beside narrow peaks and in dips. Those at the Fermi level are averaged over about 0.1 eV, so beside a steep edge they take in its tail.", "The rest of the states lies in shells that aren't named, such as most elements' outer s, or in no orbital, as between the atoms. Most metals' empty p shells aren't projected on, so their neighbours' counts and shares take in part of that weight.", "The d shells of La and Y are wide enough to take in part of the neighbours' states, so their weight in the filled states and at the Fermi level can be too high.", "The f shell of La is empty in the free atom, so its count is mixed in from other states, and its weight in the filled states and at the Fermi level depends much on the projection.", "The remaining notes are on the crystal's structure and ground state.", "r²SCAN puts the magnetic metals Cr, Fe and Co too low in energy beside many of their compounds, so one that has been made can seem unstable, most of all where that element is among its competing phases."], "caution": "The crystal's structure or ground state is in some doubt; see the notes after the results.", "structure": {"cell": {"a": 4.024, "b": 4.126, "c": 16.39}, "sites": [["La", "2a", 0, 0, 0], ["Y", "2b", 0.5, 0, 0.2169], ["Co", "2a", 0, 0, 0.7878], ["Co", "2b", 0.5, 0, 0.4271], ["Si", "2a", 0, 0, 0.3545], ["Si", "2a", 0, 0, 0.6537], ["Si", "2b", 0.5, 0, 0.5681], ["Si", "2b", 0.5, 0, 0.8543]], "relaxed_in": "r²SCAN", "starting_structure": "a calculated one from the Open Quantum Materials Database"}, "values": {"filled_shells": {"La 5d": {"electrons_per_atom": 2.4, "centre_eV": -2.85, "lower_mark_eV": -8.2, "upper_mark_eV": -0.4}, "La 4f": {"electrons_per_atom": 0.2, "centre_eV": -1.8, "lower_mark_eV": -5.5, "upper_mark_eV": -0.3}, "Y 4d": {"electrons_per_atom": 2.2, "centre_eV": -2.73, "lower_mark_eV": -8.0, "upper_mark_eV": -0.4}, "Co 3d": {"electrons_per_atom": 8.0, "centre_eV": -1.65, "lower_mark_eV": -3.5, "upper_mark_eV": -0.5}, "Si 3p": {"electrons_per_atom": 2.9, "centre_eV": -3.36, "lower_mark_eV": -7.5, "upper_mark_eV": -0.9}}, "states_at_the_fermi_level_per_eV_per_atom": 0.45, "mean_states_per_eV_per_atom_in_ranges_from_the_fermi_level": {"−1.5 to 0 eV": 1.06, "−0.3 to 0 eV": 0.58, "0 to 0.3 eV": 0.41, "0 to 1.5 eV": 0.34}, "shares_at_the_fermi_level_percent": {"Co 3d": 39, "Si 3p": 24, "La 5d": 13, "Y 4d": 13, "La 4f": 2, "the rest": 10}, "states_at_the_fermi_level_per_eV_per_atom_of_its_element": {"La 5d": 0.47, "La 4f": 0.072, "Y 4d": 0.46, "Co 3d": 0.7, "Si 3p": 0.22}}, "ground_state": {"method": "r²SCAN", "program": "our DFT code", "energy_above_hull_meV_per_atom": 32, "magnetic_order": "antiferromagnetic", "kind_of_order_is_decided_in_this_method": false}, "notes_on_the_results": {"notes": ["Within 1.5 eV of the Fermi level the density of states, per eV and atom and averaged over about 0.1 eV, is highest (1.61) at −1.20 eV. It stays above half of that from −1.88 to −0.33 eV, which reaches beyond those 1.5 eV. Within 1.5 eV of the Fermi level it is lowest (0.24) at +1.35 eV.", "The remaining notes are on the crystal's structure and ground state.", "The magnetic order is undecided, since the lowest states are too close to rank with confidence. DFT often gives a metal weak moments that the real one lacks, so this one's may not be real."]}, "run_times": {"this_property": ["Our DFT code, r²SCAN single point with density of states (16 atoms, 180 k-points, 1,152-point k-mesh for the density of states, spin-polarised): 4.1 min on 16 vCPUs (AMD EPYC)."]}}